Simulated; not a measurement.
{"formula": "Sc3CoNi2", "space_group": "P4/mmm", "property": "plasma frequency and Fermi velocity", "method": {"name": "r²SCAN", "program": "The DFT code and BoltzTraP2 26.3.1", "known_error": "In our tests on 28 metals, its plasma frequencies missed the measured ones by 13% in the median and were mostly too high, most of all in the magnets Fe and FeSn, at 1.7 and 2.6 times the measured."}, "notes": ["BoltzTraP2 interpolated the bands from 216 irreducible k-points. The sums over the Fermi surface are at 300 K, without spin–orbit coupling. The plasma frequency is Drude's, unscreened. All electrons are taken to have one mean free path λ, which isn't calculated. Correlations that make electrons heavier are left out.", "These are the figures of the magnetic order that is given, and can change much with that order.", "The remaining notes are on the crystal's structure and ground state.", "r²SCAN puts the magnetic metals Cr, Fe and Co too low in energy beside many of their compounds, so one that has been made can seem unstable, most of all where that element is among its competing phases.", "r²SCAN can give a metal moments that are too large, or that the real one lacks, and can choose the wrong order."], "structure": {"cell": {"a": 3.166, "c": 9.345}, "sites": [["Sc", "1a", 0, 0, 0], ["Sc", "2g", 0, 0, 0.3345], ["Co", "1d", 0.5, 0.5, 0.5], ["Ni", "2h", 0.5, 0.5, 0.1633]], "relaxed_in": "r²SCAN", "starting_structure": "a calculated one from the Alexandria database"}, "values": {"plasma_frequency_eV": 5.27, "rms_fermi_velocity_1e5_m_per_s": 5.76, "resistivity_times_mean_free_path_1e-16_ohm_m2": 10.7, "lowest_plasma_frequency_eV": 4.85, "highest_plasma_frequency_eV": 5.47, "resistivity_times_mean_free_path_along_best_axis_1e-16_ohm_m2": 9.57, "resistivity_times_mean_free_path_along_worst_axis_1e-16_ohm_m2": 14.0, "spin_polarisation_of_current_percent": 38}, "ground_state": {"method": "r²SCAN", "program": "dft", "energy_above_hull_meV_per_atom": 4, "magnetic_order": "ferromagnetic"}, "notes_on_the_results": {"notes": ["The plasma frequency is 5.47 eV in the ab plane and 4.85 along c, with a root mean square of 5.27.", "The resistivity times λ is 9.57 × 10⁻¹⁶ Ω m² in the ab plane and 14.0 along c, with a harmonic mean of 10.7.", "The mean plasma frequency is 4.38 eV for the majority spin and 2.92 eV for the minority spin, which add in squares. In these sums the two spins have 0.29 and 0.20 states per eV and atom, with root-mean-square velocities of 6.25 and 4.99 × 10⁵ m/s. With one relaxation time, the current's spin polarisation is 38%, in favour of the majority spin."]}, "run_times": {"this_property": ["r²SCAN single point with band energies (6 atoms, 968 k-points, bands at 90 k-points, spin-polarised): 29 s on 4 vCPUs (AMD EPYC).", "r²SCAN single point with band energies, 2 runs (6 atoms, 968 k-points, spin-polarised): 14 s (bands at 216 k-points) and 15 s (bands at 320 k-points) on 16 vCPUs (AMD EPYC).", "BoltzTraP2, band interpolation and Boltzmann transport, 2 runs (6 atoms, 11 bands): 18 s (90 irreducible k-points) and 18 s (216 irreducible k-points) on 4 vCPUs (AMD EPYC).", "Together these used 12 vCPU-minutes."]}}